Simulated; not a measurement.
{"formula": "Zr2AgAl3", "space_group": "R-3m", "property": "magnetic ordering temperature, exchange couplings and magnons", "method": {"name": "r²SCAN linear response, with a classical Monte Carlo", "program": "The DFT code and UppASD 6.0.2"}, "notes": ["The spins are turned slightly, with all the electrons free to relax, and the energy is mapped on E = −Σ J e·e over pairs of unit vectors, so a positive J favours parallel spins.", "The Curie–Weiss temperature is much rougher than an ordering temperature, and can have the wrong sign where couplings compete.", "A coupling's neighbours are the number of such pairs that an atom of its first site has, on average.", "The remaining notes are on the crystal's structure and ground state.", "r²SCAN can give a metal moments that are too large, or that the real one lacks, and can choose the wrong order."], "caution": "Some of these results are doubtful; see the notes after them.", "structure": {"cell": {"a": 5.387, "c": 12.812}, "sites": [["Zr", "6c", 0, 0, 0.378], ["Ag", "3a", 0, 0, 0], ["Al", "9d", 0.5, 0, 0.5]], "relaxed_in": "r²SCAN", "starting_structure": "a calculated one, made by putting other elements into a structure from the Materials Project or the Crystallography Open Database and relaxing it with the learned potential PET-OMat"}, "values": {"curie_temperature_K": 235, "mean_field_temperature_K": 422, "curie_weiss_temperature_K": 422, "model_keeps_the_order": true, "magnon_bandwidth_meV": 512, "spin_wave_stiffness_meV_Å2": 713, "exchange_stiffness_pJ_per_m": 4.1, "mean_spins_with_what_they_induce_μB": {"Zr": 0.76}, "chief_couplings": [{"pair": "Zr–Zr", "distance_Å": 3.13, "neighbours": 1, "J_meV": 57.5}, {"pair": "Zr–Zr", "distance_Å": 3.31, "neighbours": 3, "J_meV": 15.5}, {"pair": "Zr–Zr", "distance_Å": 5.28, "neighbours": 6, "J_meV": 3.1}, {"pair": "Zr–Zr", "distance_Å": 5.39, "neighbours": 6, "J_meV": -1.5}, {"pair": "Zr–Zr", "distance_Å": 6.23, "neighbours": 6, "J_meV": -1.2}, {"pair": "Zr–Zr", "distance_Å": 8.03, "neighbours": 3, "J_meV": -3.5}]}, "ground_state": {"method": "r²SCAN", "program": "dft", "energy_above_hull_meV_per_atom": 7, "magnetic_order": "ferromagnetic"}, "notes_on_the_results": {"notes": ["In this calculation it is a metal.", "All of one atom's couplings add up to: Zr +109 meV. The model fades them out between 12 and 24 Å, and each sum is of the faded ones, though the chief couplings are given whole.", "In the model this order is stable against every small turn, so no spiral, canting or other order lies lower.", "Moments this small change their size as they turn, which the model leaves out, so the temperatures may be wrong by a factor of two or more. Couplings that oppose this order cancel 32% of those that favour it. The Monte Carlo's figure is sensitive to errors in that share.", "The magnons are from linear spin-wave theory without anisotropy. Their stiffness is the geometric mean of three principal values that run from 500 to 1400 meV Å². The higher magnons would be broadened by the electrons' spin flips. The model holds these small moments at a fixed size, so its magnons may be far off.", "The response is on a k-mesh of 1,024 points, with a smearing of 0.1 eV.", "A metal's distant couplings converge slowly. In our test on 142 metals of up to 16 atoms, by the force theorem, a k-mesh 1.5 times as fine, with the couplings faded out by 36 Å, changed the mean-field temperature by a median 1%. It changed those stiffnesses and magnon speeds that we would give as values by a median 3%, and one in ten by over 14%, and it reversed the order's stability against small turns in 9 of the metals.", "The remaining notes are on the crystal's structure and ground state.", "The crystal lies 7 meV per atom above another structure of this formula, one from our own calculations in space group P6_3/mmc."]}, "run_times": {"this_property": ["r²SCAN single point (6 atoms, 5×5×5 k-mesh, spin-polarised, light settings): 7 s on 4 vCPUs (AMD EPYC).", "r²SCAN single point with exchange couplings (6 atoms, 1,024 k-points, spin-polarised): 8.9 min on 4 vCPUs (Intel Xeon).", "UppASD, classical Heisenberg Monte Carlo temperature scan with the model's ground state and spin waves (2 spins and 1,092 couplings per cell, supercells of some thousands of spins): 6.4 min on 2 vCPUs (AMD EPYC).", "Together these used 49 vCPU-minutes."]}}